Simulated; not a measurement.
{"formula": "Sr6SnO8", "space_group": "Fm-3m", "property": "point defect", "of": {"defect": "Sb on Sn's site"}, "method": {"name": "DD-RSH-CAM supercell at one k-point, with the atoms held where r²SCAN left them after a search in PBEsol, and corrected for its size", "program": "VASP 6.6.1, with our DFT code for the band gap and the permittivities, and pydefect 0.10.1 for the correction", "known_error": "Seventeen donors' levels were 0.19 eV from measured ones on average, but the six deeper than 0.1 eV were 0.4 off and the worst 1.7."}, "notes": ["Charges from +1 to −1 were calculated, in a supercell of 60 atoms whose images lie 10.1 Å apart. There, at one mean-value k-point, away from Γ, VASP relaxed ten defect structures with PBEsol, and then, with r²SCAN, the best at each charge that the defect held. A relaxation stops, often at its first step in the second functional, once it is predicted to gain under 4 meV more in the first or 8 meV in the second, and that gain is counted. One that runs out of steps may have up to 50 meV left. The size correction (after Kumagai and Oba) uses a static permittivity of 12.1.", "VASP then ran DD-RSH-CAM on four of the defect's structures and on the perfect cell, with the atoms held. Those are the states that were stable in r²SCAN or might become so, and the hybrid hasn't tested any other charge. The valence-band top is the perfect cell's highest level, moved by r²SCAN's step from its k-point to the true top, and the gap of 5.7 eV is DD-RSH-CAM's by our DFT code. These values leave out spin–orbit coupling, which hardly changes the ground state's gap. DD-RSH-CAM's share of exact exchange falls from 100% at short range to 30% at long range, which is the inverse of the crystal's electronic permittivity, and is half way between at 0.4 Å.", "Only the nearest neighbours are listed, so longer bonds may be left out.", "In our tests on nine oxides of Zn, Cd or main-group metals, DD-RSH-CAM's gap was always wider than the measured one, by 0.7 eV on average. So this gap may be too wide, and levels may lie nearer one edge or both than is given.", "The remaining notes are on the crystal's structure and ground state.", "The gap in r²SCAN is typically 20 to 30% too narrow, by our tests."], "caution": "Some of these results are doubtful; see the notes after them.", "structure": {"cell": {"a": 10.135}, "sites": [["Sr", "24d", 0, 0.25, 0.25], ["Sn", "4a", 0, 0, 0], ["O", "8c", 0.25, 0.25, 0.25], ["O", "24e", 0.2105, 0, 0]], "relaxed_in": "r²SCAN", "starting_structure": "a calculated one, made by putting other elements into a structure from the Materials Project or the Crystallography Open Database and relaxing it with the learned potential PET-OMat"}, "values": {"host_band_gap_eV": 5.69, "stable_charges": null, "transition_levels": [{"charges": "+1/-1", "above_valence_band_eV": null, "below_conduction_band_eV": null}]}, "ground_state": {"method": "r²SCAN", "program": "our DFT code", "energy_above_hull_meV_per_atom": 31, "magnetic_order": "none"}, "notes_on_the_results": {"notes": ["As the Fermi level rises through the gap, the defect's charge seems to go from +1 to −1. (+1/−1) isn't settled: at a charge of 0, the study in r²SCAN, with self-interaction taken out, traps its electron, and the hybrid binds it less than that study does, and by under 0.6 eV if at all, on a structure from that study. Whatever that state's energy, the charges +1 and −1 cross 5.39 eV above the valence-band top and 0.30 eV below the conduction-band bottom, so the donor level is at least that deep. The charge of −1 may not be stable at all, since the state at a charge of 0 may lie lower.", "Counting from the valence-band top, the study from r²SCAN's energies, in HSE06's gap of 4.0 eV, has (+1/0) at 3.52 eV. That puts (+1/0) 0.44 eV below HSE06's conduction-band bottom. That study's energy at a charge of 0 isn't plain r²SCAN's, whose self-interaction tends to spread a carrier. The trapped electron's energy is taken from its orbital, as calculated in the same structure without that carrier. Not all of that study's levels are settled.", "At a charge of +1, it has 6 O at 2.03 Å, where Sn had 6 O at 2.13 Å. At a charge of −1, it has 6 O at 2.27 to 2.34 Å, where Sn had 6 O at 2.13 Å.", "With self-interaction taken out, the study in r²SCAN traps an electron 0.44 eV from the conduction-band bottom, at a charge of 0. Methods can differ by half an eV or more on such a carrier, even on one structure.", "These further numbers aren't settled. A state at a charge of 0 isn't counted, since a carrier is bound less than in r²SCAN with its self-interaction taken out. If it is counted, then by DD-RSH-CAM's own states, at +1, 0 and −1, (+1/0) lies 0.07 eV inside the conduction band. At a charge of 0 another structure lies 0.33 eV lower, but there a carrier has a wide orbital, which in so small a cell gains too much by exchange with itself.", "No starting structure put a second electron into the first one's distortion, so a state with two may lie lower than any here, which would deepen its level or add one."]}, "run_times": {"this_property": ["Our DFT code, r²SCAN DFPT permittivity and Born charges with their ground state (15 atoms, 4×4×4 k-mesh, further k-points of its own for the field's response): 12 s on 16 vCPUs (AMD EPYC).", "Our DFT code, RPA@r²SCAN dielectric matrix at one q-point with its ground state (15 atoms, 4 k-points, 1,086 empty bands, 150 eV screening cutoff): 27 s on 16 vCPUs (Intel Xeon).", "Our DFT code, DD-RSH-CAM single point (15 atoms, 4×4×4 k-mesh): 37 s on 16 vCPUs (Intel Xeon).", "Our DFT code, r²SCAN single point (15 atoms, 4×4×4 k-mesh): 11 s on 4 vCPUs (Intel Xeon 6975P-C).", "Our DFT code, HSE06 single point (15 atoms, 4×4×4 k-mesh): 19 s on 16 vCPUs (Intel Xeon 6975P-C).", "Our DFT code, r²SCAN single point with band energies (15 atoms, 4×4×4 k-mesh, bands at 4 k-points): 7 s on 4 vCPUs (Intel Xeon Platinum 8488C).", "Our DFT code, r²SCAN DFPT Γ-point phonons, permittivity and Born charges with their ground state (15 atoms, 4×4×4 k-mesh, further k-points of its own for the field's response): 35 s on 16 vCPUs (AMD EPYC).", "pydefect, finite-size charge corrections, 15 runs: 2 to 4 s each on 4 vCPUs, summing to 44 s.", "Its runs, timed or not, include those on the perfect crystal, and the semilocal search for the defect's structures."]}}